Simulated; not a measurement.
{"formula": "Rh5Sn2Ge", "space_group": "Pbam", "property": "optical response and colour of a metal", "method": {"name": "r²SCAN", "program": "dft", "known_error": "In our tests on 21 metals, its reflectance near 633 nm missed the measured one by 4 percentage points in the median, but by 19 to 28 in copper, TiN and AuAl₂, and in an earlier test by 38 in VN."}, "notes": ["The spectrum is that of independent particles, without local fields or spin–orbit coupling. The free electrons' damping isn't calculated, but taken as 0.1 eV. The transitions between bands are smeared by 0.1 eV, and their lifetimes, which would smooth peaks and dips, are left out.", "A reflectance is a flat surface's at normal incidence, and the colour is that of its mirror reflection in daylight. They and ε are means over polarisations. The film is free-standing and has that mean ε, and the sunlight is AM1.5G. The sphere is far smaller than the wavelength, and a value for a range is a mean over photon energy.", "The lowest plasmon is taken as the first energy at which ε₁ rises through zero with an ε₂ under 2, or under 5 if that zero is sharp. The strongest peak of energy loss can lie far higher. Over 8 eV ε₁ often grazes zero, so the plasmon can be many eV wide, and another zero could have counted. Its energy hasn't been tested against measurement."], "structure": {"cell": {"a": 5.579, "b": 10.625, "c": 4.13}, "sites": [["Rh", "2a", 0, 0, 0], ["Rh", "4g", 0.107, 0.2729, 0], ["Rh", "4h", 0.1707, 0.5991, 0.5], ["Sn", "4h", 0.1366, 0.8526, 0.5], ["Ge", "2c", 0, 0.5, 0]], "relaxed_in": "r²SCAN", "starting_structure": "a calculated one from the Alexandria database"}, "values": {"unscreened_plasma_energy_of_free_electrons_eV": 2.41, "least_unscreened_plasma_energy_over_polarisations_eV": 2.08, "polarisation_of_plasmon_and_onset": "along c", "lowest_plasmon_eV": 20.28, "interband_onset_eV": null, "reflectance_percent": {"450 nm": 52, "550 nm": 58, "633 nm": 60, "650 nm": 61}, "permittivity_at_633_nm": {"ε1": -3.6, "ε2": 25}, "interband_ε2": {"0.5 eV": 41, "0.75 eV": 46, "1 eV": 45, "1.25 eV": 37, "1.5 eV": 33, "2 eV": 24, "3 eV": 11, "5 eV": 8.7}, "plasmonic_quality_−ε1/ε2_at_633_nm": 0.14, "colour_CIELAB": {"L*": 81, "a*": 0, "b*": 6, "C*": 6}, "sunlight_absorbed_by_an_opaque_piece_percent": 42, "daylight_through_a_10_nm_film_percent": 21, "width_of_hyperbolic_range_eV": 0.0, "absorption_of_a_small_sphere_in_water_um2_per_um3": {"400 to 700 nm": 17, "700 to 1350 nm": 3.8}, "mean_interband_ε2_from_800_to_2500_nm": 41}, "ground_state": {"method": "r²SCAN", "program": "dft", "energy_above_hull_meV_per_atom": 0, "magnetic_order": "none"}, "notes_on_the_results": {"notes": ["The free electrons' plasma energy is 2.41 eV (2.1 along a, 2.5 along b and 2.6 along c). The plasmon is given for light polarised along c, where the crystal conducts best. That polarisation's ε₁ first rises through zero at 0.45 eV, but with an ε₂ of 60 that is too damped to count as a plasmon. The lowest zero that is sharp, or has little loss, is the plasmon at 20.28 eV.", "For light polarised along c, the ε₂ of the transitions between bands is already over 1 at 0.3 eV, the lowest energy that is looked at, so no onset is given. A clear window, in which it stays under 1 just above the plasmon, is looked for only where the plasmon lies under 5 eV.", "At 633 nm, by axis, ε is 2.7 + 24i along a, −9.4 + 25i along b and −4.1 + 27i along c. Depending on the polarisation, it reflects 55% along a, 65% along b and 61% along c, a contrast of 10 points.", "The absorption of a small sphere of it in water has no strong, clear peak between 0.5 and 5 eV, but rises to 42 μm² per μm³ by 5 eV. The sphere's plasmon needs ε₁ near −3.5 and a small ε₂.", "From 1.67 eV to 2.12 eV, ε₁ is negative for one polarisation and positive for another, and that is the widest of several such stretches. But to count as hyperbolic it has to be larger in size than ε₂ in both, and no such range is 0.05 eV wide. Within that stretch it comes nearest at 1.92 eV, where ε is 2.9 + 24i along a, −9.6 + 27i along b and −3.7 + 28i along c."]}, "run_times": {"this_property": ["r²SCAN single point with independent-particle optics (16 atoms, 240 k-points, 120-point k-mesh for the optics, 254 bands, k·p interpolation between the k-points): 2.9 min on 4 vCPUs (AMD EPYC)."]}}